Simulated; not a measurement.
{"formula": "Ta2FeB2", "space_group": "P4/mbm", "property": "electric field gradients and quadrupole couplings", "method": {"name": "r²SCAN", "program": "dft", "known_error": "In our tests on 74 crystals, none a known magnet or with a U, 83 quadrupole couplings lay typically 10% from the measured ones, but small ones can be far off, and in four salts with nearly degenerate d orbitals Fe's Mössbauer splittings were mostly 1.6 to 3 times too large."}, "notes": ["The gradients are for atoms at rest. Vzz is the tensor's principal value of largest size. A coupling is the size of eQVzz/h, for the isotope's tabulated quadrupole moment Q (Stone, IAEA, INDC(NDS)-0833, 2021).", "Spin–orbit coupling is left out, which can move the gradients at and beside Ta. In our tests it moved some heavy elements' by next to nothing, and Bi's in Bi₂Se₃ by over half.", "The gradients are those of the magnetic state, whose order, uneven filling of the orbitals or slight distortion can give a site a gradient or an asymmetry that the structure's symmetry forbids. Where it makes a site's atoms differ, the largest is given. An NQR line leaves out the hyperfine field of that order, which would split it.", "The remaining notes are on the crystal's structure and ground state.", "r²SCAN can give a metal moments that are too large, or that the real one lacks, and can choose the wrong order."], "caution": "Some of these results are doubtful; see the notes after them.", "structure": {"cell": {"a": 5.884, "c": 3.252}, "sites": [["Ta", "4g", 0.1811, 0.6811, 0], ["Fe", "2b", 0, 0, 0.5], ["B", "4h", 0.3916, 0.8916, 0.5]], "relaxed_in": "r²SCAN", "starting_structure": "a calculated one from the Materials Project"}, "values": {"sites": {"Ta": {"Vzz_1e21_V_per_m2": -5.4, "asymmetry": 0.49, "isotope": "181Ta", "quadrupole_coupling_size_MHz": 414, "highest_NQR_line_MHz": 86.5}, "Fe": {"Vzz_1e21_V_per_m2": -0.69, "asymmetry": 0.0}, "B": {"Vzz_1e21_V_per_m2": -0.21, "asymmetry": 0.63, "Vzz_axis": "along c", "isotope": "11B", "quadrupole_coupling_size_MHz": 0.21, "highest_NQR_line_MHz": 0.112}}}, "ground_state": {"method": "r²SCAN", "program": "dft", "energy_above_hull_meV_per_atom": 0, "magnetic_order": "antiferromagnetic"}, "notes_on_the_results": {"notes": ["By Löwdin's projections, B's p orbital along the axis of Vzz holds 0.95 electrons, and the two across it 0.93 each on average. These counts move charge from anions to cations, so they compare only between sites with like neighbours, and to about 0.03 electron. So small an imbalance says little about the gradient.", "At Ta and Fe, a coarser mesh of k-points may change the gradient by up to a quarter, or by 0.04 × 10²¹ V/m² where it is small."]}, "run_times": {"this_property": ["r²SCAN single point with electric field gradients, 2 runs (10 atoms, spin-polarised): 21 s (1,620 k-points) and 35 s (3,332 k-points) on 16 vCPUs (AMD EPYC).", "r²SCAN single point (10 atoms, 784 k-points, spin-polarised): 34 s on 16 vCPUs (AMD EPYC).", "Together these used 24 vCPU-minutes."]}}